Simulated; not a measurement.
{"formula": "K3AlP2", "space_group": "P-1", "property": "point defect", "of": {"defect": "Ni on Al's site", "site": ["Al", "2i", 0.3491, 0.2213, 0.5748]}, "method": {"name": "DD-RSH-CAM supercell at one k-point, with the atoms held where r²SCAN+rVV10 left them after a search in PBEsol, and corrected for its size", "program": "VASP 6.6.1, with our DFT code for the band gap and the permittivities, and pydefect 0.10.1 for the correction", "known_error": "Only four levels of V to Ni in semiconductors were checked, which were 0.5 eV from measured ones on average and up to 1.2."}, "notes": ["Charges from +1 to −3 were calculated, in a supercell of 96 atoms whose images lie 12.3 Å apart. There, at one mean-value k-point, away from Γ, VASP relaxed 30 defect structures with PBEsol, and then, with r²SCAN+rVV10, the best at each charge that the defect held. A relaxation stops, often at its first step in the second functional, once it is predicted to gain under 4 meV more in the first or 8 meV in the second, and that gain is counted. One that runs out of steps may have up to 50 meV left. The size correction (after Kumagai and Oba) uses a static permittivity of 8.7 to 13.0 by axis. Of three sites it is on the one that is lowest at a charge of −1, by 1.28 and 1.28 eV in PBEsol. Its other charges were started only there, and on another site its levels may differ. Of the four sites that Al has, only three were calculated.", "VASP then ran DD-RSH-CAM on six of the defect's structures and on the perfect cell, with the atoms held. Those are the states that were stable in r²SCAN or might become so, with any other spin that lay lowest in PBEsol but that neither of the two could hold, and the hybrid hasn't tested any other charge. The valence-band top is the perfect cell's highest level, moved by r²SCAN's step from its k-point to the true top, and the gap of 1.9 eV is DD-RSH-CAM's by our DFT code. DD-RSH-CAM's share of exact exchange falls from 100% at short range to 20% at long range, which is the inverse of the crystal's electronic permittivity, and is half way between at 0.4 Å."], "caution": "Some of these results are doubtful; see the notes after them.", "structure": {"cell": {"a": 8.789, "b": 11.744, "c": 15.141, "alpha": 72.58, "beta": 73.25, "gamma": 71.86}, "sites": [["K", "2i", 0.0134, 0.3792, 0.0851], ["K", "2i", 0.0092, 0.425, 0.6597], ["K", "2i", 0.0367, 0.0813, 0.2432], ["K", "2i", 0.1552, 0.0842, 0.807], ["K", "2i", 0.1785, 0.9197, 0.4719], ["K", "2i", 0.2809, 0.2485, 0.8818], ["K", "2i", 0.31, 0.7624, 0.1821], ["K", "2i", 0.3222, 0.398, 0.194], ["K", "2i", 0.326, 0.6217, 0.482], ["K", "2i", 0.3371, 0.573, 0.7448], ["K", "2i", 0.4642, 0.9004, 0.6504], ["K", "2i", 0.4796, 0.1075, 0.0874], ["Al", "2i", 0.0927, 0.8574, 0.9912], ["Al", "2i", 0.1399, 0.2669, 0.4462], ["Al", "2i", 0.3434, 0.6114, 0.9904], ["Al", "2i", 0.3491, 0.2213, 0.5748], ["P", "2i", 0.0126, 0.7072, 0.6568], ["P", "2i", 0.0911, 0.6615, 0.1056], ["P", "2i", 0.1363, 0.1286, 0.5918], ["P", "2i", 0.1722, 0.0128, 0.0377], ["P", "2i", 0.2805, 0.7803, 0.8576], ["P", "2i", 0.3422, 0.3688, 0.4307], ["P", "2i", 0.406, 0.4092, 0.9604], ["P", "2i", 0.4954, 0.828, 0.318]], "relaxed_in": "r²SCAN+rVV10", "starting_structure": "a measured one from the Crystallography Open Database"}, "values": {"stable_charges": null, "transition_levels": null}, "ground_state": {"method": "r²SCAN+rVV10", "program": "our DFT code", "energy_above_hull_meV_per_atom": 0, "magnetic_order": "none"}, "notes_on_the_results": {"notes": ["Its levels in DD-RSH-CAM aren't settled, since not every run finished soundly.", "Counting from the valence-band top, the study from r²SCAN+rVV10's energies, in HSE06's gap of 1.4 eV, has (0/−1) at 0.50 eV. That puts (0/−1) 0.91 eV below HSE06's conduction-band bottom.", "These further numbers aren't settled. A state at a charge of +1 isn't counted, since some of the charge is in a band. If it is counted, then by DD-RSH-CAM's own states, at +1, 0, −1, −2 and −3, (+1/0) lies 0.15 eV above the valence-band top, and (0/−1) lies 0.24 eV above the valence-band top. The energy of so spread a hole depends on the cell. At its one k-point, the perfect crystal's highest filled level lies 0.02 eV below the valence-band top, and the hole gains up to 0.25 eV by exchange with itself.", "The remaining notes are on the crystal's structure and ground state.", "An estimate puts this formula's other structure higher. It rests on a stored DFT result in our DFT code's r²SCAN, shifted by a fit to the scale of our DFT code's r²SCAN+rVV10. Only the shift depends on a structure that a learned potential relaxed.", "At its size, the gap in r²SCAN+rVV10 is typically 20 to 40% too narrow, by our tests, and can be under half the real one."]}, "run_times": {"this_property": ["Our DFT code, r²SCAN DFPT permittivity and Born charges with their ground state (48 atoms, 18 k-points, further k-points of its own for the field's response): 7.0 min on 16 vCPUs (Intel Xeon).", "Our DFT code, RPA@r²SCAN dielectric matrix at one q-point with its ground state (48 atoms, 1 k-point, 5,773 empty bands, 100 eV screening cutoff): 19 min on 16 vCPUs (Intel Xeon).", "Our DFT code, DD-RSH-CAM single point (48 atoms, 4 k-points): 2.9 min on 32 vCPUs (AMD EPYC).", "Our DFT code, r²SCAN single point, 2 runs (48 atoms): 13 s (8 k-points) and 27 s (32 k-points) on 16 vCPUs (AMD EPYC).", "Our DFT code, r²SCAN single point with band energies, 3 runs (48 atoms): from 16 s (8 k-points, bands at 7 k-points) to 35 s (8 k-points, bands at 40 k-points) on 16 vCPUs, summing to 72 s.", "Our DFT code, HSE06 single point (48 atoms, 4 k-points): 3.8 min on 32 vCPUs (Intel Xeon).", "Our DFT code, r²SCAN DFPT Γ-point phonons, permittivity and Born charges with their ground state (48 atoms, 18 k-points, further k-points of its own for the field's response): 13 min on 16 vCPUs (Intel Xeon).", "pydefect, finite-size charge corrections, 36 runs: 2 to 3 s each on 4 vCPUs, summing to 76 s.", "Its runs, timed or not, include those on the perfect crystal, and the semilocal search for the defect's structures."]}}